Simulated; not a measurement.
{"formula": "Ca5(O2)(PO4)3", "space_group": "P6_3/m", "property": "relaxed structure and formation energy", "method": {"name": "r²SCAN", "program": "dft", "known_error": "On oxides and halides in our tests, it missed measured formation enthalpies by 0.07 eV per atom and volumes by 1% on average. Its competing phases and elements may have used any of our builds. Put on one zero, their energies agreed within 0.13 meV per atom in nine of ten, but about one magnetic run in fifty ended in another state."}, "notes": ["A learned potential took the relaxation's first steps, and DFT finished it. No distortion of lower symmetry was looked for, except any that an order of spins or orbitals brings, so the crystal may be unstable against one.", "The hull is built from a list of measured and predicted phases of these elements, in the same method. Most of those were relaxed by a learned potential and then loosely by DFT, which in a few left the potential's cell as it was.", "A label such as Ca1 counts that element's sites, in the structure's order.", "The formation energy is relative to fcc Ca, black P (measured enthalpies usually start from red P or else from white P, which lies higher) and O₂ molecules.", "Our list of phases has no other structure of this formula, so none was compared.", "r²SCAN can give a metal moments that are too large, or that the real one lacks, and can choose the wrong order."], "caution": "Some of these results are doubtful; see the notes after them.", "structure": {"cell": {"a": 9.424, "c": 6.892}, "sites": [["Ca", "4f", "1/3", "2/3", 0.0014], ["Ca", "6h", 0.0026, 0.2501, 0.25], ["P", "6h", 0.4018, 0.3706, 0.25], ["O", "4e", 0, 0, 0.095], ["O", "6h", 0.1554, 0.6691, 0.25], ["O", "6h", 0.5321, 0.1236, 0.25], ["O", "12i", 0.0871, 0.3465, 0.5695]], "relaxed_in": "r²SCAN", "before_relaxation": {"source": "a guess, made by putting other elements into another crystal's structure, and relaxing or resizing it with learned potentials", "space_group": "P6_3/m", "cell": {"a": 9.441, "c": 6.914}, "sites": [["Ca", "4f", "1/3", "2/3", 0.0015], ["Ca", "6h", 0.001, 0.2453, 0.25], ["P", "6h", 0.4018, 0.3718, 0.25], ["O", "4e", 0, 0, 0.0955], ["O", "6h", 0.1561, 0.6682, 0.25], ["O", "6h", 0.5325, 0.1235, 0.25], ["O", "12i", 0.0843, 0.3443, 0.5703]]}}, "values": {"formation_energy_eV_per_atom": -2.948, "energy_above_hull_meV_per_atom": 4, "cohesive_energy_eV_per_atom": 5.69, "band_gap_eV": 0.0, "states_at_fermi_level_per_eV_per_atom": 0.05, "unenhanced_sommerfeld_coefficient_mJ_per_K2_per_mol_of_atoms": 0.12, "density_g_per_cm3": 3.24, "volume_Å3_per_atom": 12.05, "magnetic_order": "ferromagnetic", "kind_of_order_is_decided_in_this_method": false, "net_moment_μB_per_formula_unit": 1.0, "dimensions_of_bonding": 3, "is_polar": false, "nearest_neighbours_Å": {"O–O": 1.31, "P–O": 1.54, "Ca–O": 2.33}, "neighbours": {"Ca1": "9 O (3 at 2.41, 3 at 2.45 and 3 at 2.78 Å)", "Ca2": "8 O at 2.33 to 2.76 Å", "P": "4 O (3 at 1.54 and 1 at 1.55 Å)", "O1": "1 O at 1.31 Å and 3 Ca at 2.58 Å", "O2": "1 P at 1.54 Å and 3 Ca (2 at 2.41 and 1 at 2.76 Å)", "O3": "1 P at 1.55 Å and 3 Ca (1 at 2.33 and 2 at 2.45 Å)", "O4": "1 P at 1.54 Å and 3 Ca (1 at 2.36, 1 at 2.49 and 1 at 2.78 Å)"}, "shortest_distances_of_other_pairs_Å": {"Ca–P": 3.06, "Ca–Ca": 3.43}, "lowest_mixture_of_other_formulas": [{"formula": "Ca10(O2)(PO4)6", "space_group": "P-3", "share_of_atoms": 0.955, "formation_energy_eV_per_atom": -3.092, "structure_is_by_analogy": true}, {"formula": "O2", "space_group": "C2/m", "share_of_atoms": 0.045, "formation_energy_eV_per_atom": -0.028, "structure_is_from": "the Materials Project"}], "energy_above_that_mixture_meV_per_atom": 4}, "notes_on_the_results": {"notes": ["The states at the Fermi level are averaged over about 0.1 eV. Its bands overlap so little that this average may be what gives it most of them, so they and the Sommerfeld coefficient are only rough.", "Another state ties with parallel spins, which are shown by convention.", "Through its 9 O, Ca1 shares faces with 2 Ca, edges with 6 Ca and 3 P, and corners with 3 P. Through its 8 O, Ca2 shares edges with 6 Ca and 1 P, and corners with 4 Ca and 4 P. Through its 4 O, P shares edges with 3 Ca, and corners with 6 Ca.", "The relaxed crystal is itself among the listed phases, one built by analogy with a form of Sr₅P₃O₁₄.", "The magnetic order is undecided, since the lowest states are too close to rank with confidence.", "Any gap is under 0.05 eV, as the valence and conduction bands touch or nearly do. The crystal's O₂ or O₃ groups have unpaired electrons, which r²SCAN spreads into a band. The superoxides of K, Rb and Cs are really insulators (Kováčik et al., 2012, arXiv:1206.1423), and this crystal may well be one too."]}, "run_times": {"relaxation_and_ground_state": ["The learned potential PET-MAD, first guess at the structure, which DFT may not use (44 atoms): 16 s on 4 vCPUs (AMD EPYC).", "r²SCAN single point, 12 runs (spin-polarised): from 12 s (44 atoms, 45 k-points, light settings) to 8.2 min (88 atoms, 144 k-points) on 16 vCPUs (AMD EPYC), summing to 19 min.", "r²SCAN single point (44 atoms, 45 k-points, light settings): 21 s on 4 vCPUs (AMD EPYC).", "r²SCAN relaxation, 2 runs (spin-polarised): 39 s (44 atoms, 96 k-points, 6 steps) and 70 s (88 atoms, 24 k-points, 5 steps) on 16 vCPUs (AMD EPYC).", "r²SCAN single point with band energies, 3 runs (44 atoms, 288 k-points, spin-polarised): from 44 s (bands at 3 k-points) to 1.7 min (bands at 82 k-points) on 16 vCPUs (AMD EPYC), summing to 3.2 min.", "Together these used 6.5 vCPU-hours."]}}